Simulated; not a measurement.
{"formula": "KNbO3", "space_group": "R3m", "property": "band gap under pressure", "method": {"name": "r²SCAN, from cells of slightly less and more volume with the shape and atoms relaxed, at 0 K", "program": "dft", "known_error": "In our tests of r²SCAN on nine mostly stiff crystals without moments, the gap's dE/d ln V was on average 1.0 eV from the measured one and its dE/dP 7 meV per GPa, though a soft crystal's error per GPa can be many times that."}, "notes": ["The remaining notes are on the crystal's structure and ground state.", "The gap in r²SCAN is typically 20 to 30% too narrow, by our tests."], "values": {"gap_slope_with_pressure_meV_per_GPa": -52.1, "gap_slope_with_log_volume_eV": 6.5, "least_direct_gap_slope_with_log_volume_eV": 7.55, "hydrostatic_bulk_modulus_GPa": 125}, "measured": ["The measured bulk modulus is 142 GPa, by x-ray diffraction, for the crystal whose published structure has space group Amm2 (quoted by Errandonea and Moya, arXiv:cond-mat/9707309, 1997).", "A bulk modulus that is fitted to volumes under pressure depends on how fast the fit lets it rise with pressure, and can be off by several per cent. At room temperature it also tends to lie below its value at 0 K.", "Measured on KNbO3 (Amm2): bulk modulus 142 GPa (high-pressure X-ray diffraction).", "Measured on KNbO3 (orthorhombic, Amm2): bulk modulus 143 GPa (300 K, isothermal, Murnaghan fit up to 12 GPa, X-ray diffraction under pressure)."], "structure": {"cell": {"a": 5.68, "c": 6.985}, "sites": [["K", "3a", 0, 0, 0], ["Nb", "3a", 0, 0, 0.4877], ["O", "9b", 0.1656, 0.8344, 0.3499]], "relaxed_in": "r²SCAN", "starting_structure": "a calculated one from the Materials Project"}, "ground_state": {"method": "r²SCAN", "program": "dft", "energy_above_hull_meV_per_atom": 0, "band_gap_eV": 2.74, "magnetic_order": "none"}, "notes_on_the_results": {"notes": ["With 2% less and more volume (steps of 0.02 in ln V), and the shape and atoms relaxed, the pressure changes by +2.71 and −2.28 GPa, which is a bulk modulus of 125 GPa. Each 1% of volume changes a by 0.31% and c by 0.37%.", "The r²SCAN gap changes by −127 meV when squeezed and by +133 meV when stretched, so dE/d ln V is 6.50 eV and dE/dP is −52.1 meV per GPa.", "The least direct gap changes by −147 meV when squeezed and by +155 meV when stretched, so its dE/d ln V is 7.55 eV and its dE/dP is −60.5 meV per GPa."]}, "run_times": {"this_property": ["r²SCAN relaxation in a fixed cell, 5 runs (5 atoms, 9×9×9 k-mesh): from 8 s (1 step) to 18 s (4 steps) on 4 vCPUs (AMD EPYC), summing to 63 s.", "r²SCAN single point with band energies, 3 runs (5 atoms, 128 k-points): from 6 s to 7 s (both of those: bands at 52 k-points) on 4 vCPUs (AMD EPYC), summing to 19 s.", "Together these used 5.5 vCPU-minutes."]}}